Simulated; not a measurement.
{"formula": "MgCdTeSe", "space_group": "R3m", "property": "infrared spectrum", "method": {"name": "r²SCAN+rVV10, from the harmonic vibrations at Γ and the Born charges, with the response to a field in r²SCAN", "program": "dft", "known_error": "In our tests of r²SCAN on 200 measured infrared and Raman lines of 41 crystals, half of the frequencies were within 1.6% and nine in ten within 7%, soft ones worst, but no intensity was compared with a measurement."}, "notes": ["By symmetry, the optical modes are 3A1 + 3E, seen in both Raman and infrared spectra.", "Only a few kinds of bond are examined in naming a mode's motion, so it may also stretch others.", "The lines are at their harmonic, transverse frequencies. Stability away from Γ wasn't calculated. Intensities are areas, averaged over directions and for a mole of the formula as it's written. A relative one has the largest as 100. Brackets give the direction of the field that is absorbed. Only the main shares of the kinetic energy are given.", "The values leave out spin–orbit coupling.", "The remaining notes are on the crystal's structure and ground state.", "The gap in r²SCAN+rVV10 is typically 20 to 30% too narrow, by our tests.", "With spin–orbit coupling a gap in r²SCAN+rVV10 is usually too narrow, so it needn't be nearer the real one than the gap without."], "values": {"infrared_active_lines": 6, "strongest_line_cm-1": 248, "its_intensity_km_per_mol": 401, "total_intensity_km_per_mol": 846, "highest_polar_longitudinal_frequency_cm-1": 279, "lines": [{"frequency_cm-1": 39, "symmetry": "E (⊥ c)", "relative_intensity": 0, "raman_active": true, "kinetic_energy": "Se 53%, Mg 17%, Cd 17%"}, {"frequency_cm-1": 131, "symmetry": "A1 (∥ c)", "relative_intensity": 2, "raman_active": true, "kinetic_energy": "Te 54%, Cd 32%"}, {"frequency_cm-1": 151, "symmetry": "E (⊥ c)", "relative_intensity": 34, "raman_active": true, "kinetic_energy": "Cd 50%, Te 50%"}, {"frequency_cm-1": 173, "symmetry": "A1 (∥ c)", "relative_intensity": 23, "raman_active": true, "kinetic_energy": "Se 65%, Cd 34%", "motion": "stretches Cd–Se"}, {"frequency_cm-1": 244, "symmetry": "A1 (∥ c)", "relative_intensity": 52, "raman_active": true, "kinetic_energy": "Mg 91%"}, {"frequency_cm-1": 248, "symmetry": "E (⊥ c)", "relative_intensity": 100, "raman_active": true, "kinetic_energy": "Mg 76%, Se 24%", "motion": "stretches Mg–Se"}]}, "structure": {"cell": {"a": 4.409, "c": 21.656}, "sites": [["Mg", "3a", 0, 0, 0], ["Cd", "3a", 0, 0, 0.4864], ["Te", "3a", 0, 0, 0.8709], ["Se", "3a", 0, 0, 0.364]], "relaxed_in": "r²SCAN+rVV10", "starting_structure": "a calculated one from the Alexandria database"}, "ground_state": {"method": "r²SCAN+rVV10", "program": "dft", "energy_above_hull_meV_per_atom": 72, "magnetic_order": "none"}, "notes_on_the_results": {"notes": ["The Born charges, as means over directions and each element's atoms, are 2.01 for Mg, 2.06 for Cd, −1.99 for Te and −2.07 for Se."]}, "run_times": {"this_property": ["r²SCAN+rVV10 finite-difference Γ-point phonons with their ground state (4 atoms, 196 k-points): 22 s on 16 vCPUs (AMD EPYC).", "r²SCAN DFPT permittivity and Born charges with their ground state (4 atoms, 196 k-points, further k-points of its own for the field's response): 46 s on 4 vCPUs (AMD EPYC).", "Together these used 8.9 vCPU-minutes."]}}